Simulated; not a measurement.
{"formula": "GeSi3", "space_group": "P-4m2", "property": "surface energy and band edges", "of": {"face": "(1 0 1)", "terminations": ["GeSi, with 2 Si at 0.79 Å beneath it as cut", "2 Si, with GeSi at 0.79 Å beneath it as cut"]}, "method": {"name": "r²SCAN on a slab, with HSE06 for the band edges that are marked so", "program": "dft", "known_error": "In our tests on ten faces, ionisation energies were on average 0.4 eV off in HSE06 and 0.8 in r²SCAN, and up to 1.1 and 1.7 too low (MgO), and seven faces' affinities 0.3 and 0.4 eV off on average, and up to 0.9 and 1.2; the surface energy is untested."}, "notes": ["The band edges given are the crystal's own.", "Broken Ge–Si and Si–Si bonds may be left dangling, and a face that rebonds can have a far lower energy and other band edges.", "The surface stress is rough: in our test on one face of a metal, it went from 0.8 to 1.9 N/m with the mesh and the thickness.", "The cut breaks 3.8 Ge–Si (2.39 Å) and 3.8 Si–Si (2.36 Å) bonds per nm², for the two new faces together.", "The slab's two sides differ, so its energy and stress are their means, and any pair of numbers is in the order of the terminations.", "The slab is bare and stoichiometric. A learned potential (PET-OMat) chose its cut and starting positions, from which r²SCAN relaxed it, with its middle held. A reconstruction may have been missed."], "caution": "Some of these results are doubtful; see the notes after them.", "structure": {"cell": {"a": 3.885, "c": 5.493}, "sites": [["Ge", "1a", 0, 0, 0], ["Si", "1c", 0.5, 0.5, 0.5], ["Si", "2g", 0, 0.5, 0.2549]], "relaxed_in": "r²SCAN", "starting_structure": "an ordered model of a disordered alloy, made by putting other elements into a structure from the Materials Project or the Crystallography Open Database and relaxing it with the learned potential PET-OMat", "slab": {"atoms": 28, "thickness_A": 22.2, "surface_cell": {"a": 3.88, "b": 6.73, "gamma": 90.0}}}, "values": {"mean_surface_energy_J_per_m2": 1.47, "ionisation_energy_eV": [5.21, 4.87], "electron_affinity_eV": [4.65, 4.31], "ionisation_energy_hse06_eV": [5.37, 5.06], "electron_affinity_hse06_eV": [4.45, 4.14], "work_function_eV": [5.13, 4.78], "mean_tensile_surface_stress_averaged_over_directions_N_per_m": 1.0, "outer_atoms_move_out_from_slab_middle_A": [{"Si": -0.58, "Ge": 0.38}, {"Si": {"least": -0.94, "greatest": 0.43}}]}, "ground_state": {"method": "r²SCAN", "program": "dft", "energy_above_hull_meV_per_atom": 8, "magnetic_order": "none"}, "notes_on_the_results": {"notes": ["Relaxing forms new Si–Si bonds of 2.43 Å in place of severed ones.", "It moves Si atoms by up to 1.5 Å, so the values are of a face that has rearranged, and may no longer end as it was cut.", "The slab has no gap, because its faces have states of their own or charge passes between them. Moments or a larger reconstruction could open a gap and lower the energy.", "HSE06 was run on a mesh that is coarse for a slab with no gap, so its band edges are less sure.", "Another cut of this face gives 1.52 J/m², as the mean of its two sides.", "The remaining notes are on the crystal's structure and ground state.", "At its size, the gap in r²SCAN is typically 20 to 40% too narrow, by our tests, and can be under half the real one."]}, "run_times": {"this_property": ["The learned potential PET-OMat, first guess at the structure, which DFT may not use (4 atoms): 13 s on 4 vCPUs (AMD EPYC).", "The learned potential PET-OMat, screening and relaxations of candidate slabs, 3 runs (at most 128 atoms): from 33 s (1 face) to 3.6 min (12 faces) on 16 vCPUs (AMD EPYC), summing to 4.9 min.", "r²SCAN single point, 20 runs: from 11 s (8 atoms, 1,176 k-points) to 1.7 min (56 atoms, 70 k-points, cell with vacuum) on 16 vCPUs (AMD EPYC), summing to 11 min.", "r²SCAN single point, 12 runs: from 8 s (4 atoms, 432 k-points) to 45 s (8 atoms, 1,470 k-points) on 4 vCPUs (AMD EPYC), summing to 4.3 min.", "r²SCAN relaxation in a fixed cell, 13 runs (cell with vacuum): from 9 s (16 atoms, 30 k-points, 5 steps) to 84 s (48 atoms, 40 k-points, 8 steps) on 16 vCPUs (AMD EPYC), summing to 8.0 min.", "r²SCAN single point with band energies, 2 runs (cell with vacuum): 39 s (32 atoms, 32 k-points, bands at 26 k-points) and 60 s (56 atoms, 24 k-points, bands at 21 k-points) on 16 vCPUs (AMD EPYC).", "r²SCAN single point with band energies, 2 runs (4 atoms, bands at 1 k-point): 5 s (245 k-points) and 5 s (216 k-points) on 4 vCPUs (AMD EPYC).", "HSE06 single point with band energies (4 atoms, 245 k-points, bands at 4 k-points): 13 s on 16 vCPUs (AMD EPYC).", "HSE06 single point, 5 runs (cell with vacuum): from 2.5 min (16 atoms, 24 k-points) to 15 min (40 atoms, 10 k-points) on 16 vCPUs (AMD EPYC), summing to 30 min.", "Together these used 15 vCPU-hours.", "These runs were for 5 cuts of its faces together."]}}